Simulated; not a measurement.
{"formula": "Cs2OsF6", "space_group": "P-3m1", "property": "band gap and magnetic moments under pressure", "method": {"name": "r²SCAN, from cells of slightly less and more volume with the shape and atoms relaxed, at 0 K", "program": "dft", "known_error": "In our tests of r²SCAN on nine mostly stiff crystals without moments, the gap's dE/d ln V was on average 1.0 eV from the measured one and its dE/dP 7 meV per GPa, though a soft crystal's error per GPa can be many times that, and those tests say nothing of a magnet's slopes."}, "notes": ["The slopes leave out spin–orbit coupling, which can change them.", "The remaining notes are on the crystal's structure and ground state.", "The magnetic orders were compared without spin–orbit coupling, which is strong on Os, and can change which is lowest.", "r²SCAN can choose the wrong magnetic order, or give one to a crystal that really has none."], "caution": "Some of these results are doubtful; see the notes after them.", "values": {"gap_slope_with_pressure_meV_per_GPa": -4.8, "gap_slope_with_log_volume_eV": 0.12, "least_direct_gap_slope_with_log_volume_eV": 0.09, "log_moment_slope_with_log_volume": 0.02, "hydrostatic_bulk_modulus_GPa": 24.9}, "structure": {"cell": {"a": 6.263, "c": 4.978}, "sites": [["Cs", "2d", "1/3", "2/3", 0.2943], ["Os", "1a", 0, 0, 0], ["F", "6i", 0.1505, 0.8495, 0.7841]], "relaxed_in": "r²SCAN", "starting_structure": "a calculated one, made by putting other elements into a structure from the Materials Project or the Crystallography Open Database and relaxing it with the learned potential PET-OMat"}, "ground_state": {"method": "r²SCAN", "program": "dft", "energy_above_hull_meV_per_atom": 0, "band_gap_eV": 0.76, "band_gap_with_spin_orbit_eV": 0.76, "magnetic_order": "antiferromagnetic", "kind_of_order_is_decided_in_this_method": false}, "notes_on_the_results": {"notes": ["With 2% less and more volume (steps of 0.02 in ln V), and the shape and atoms relaxed, in the same magnetic order, the pressure changes by +0.53 and −0.47 GPa, which is a bulk modulus of 24.9 GPa. Each 1% of volume changes a by 0.24% and c by 0.52%.", "The r²SCAN gap changes by −2 meV when squeezed and by +3 meV when stretched, so dE/d ln V is 0.12 eV and dE/dP is −4.8 meV per GPa.", "The least direct gap changes by −1 meV when squeezed and by +2 meV when stretched, so its dE/d ln V is 0.09 eV and its dE/dP is −3.4 meV per GPa.", "The integral of the spin density's size, which is 0.23 μB per atom, changes by −0.04% when squeezed and by +0.03% when stretched, so d ln m/d ln V is 0.02.", "A slope of under 1 eV in the volume is within the method's error, so even its sign is unsure.", "The remaining notes are on the crystal's structure and ground state.", "The magnetic order is undecided, since the lowest states are too close to rank with confidence.", "In its magnetic order, a distortion strains the crystal by up to 1.7% and shifts atoms by up to 0.10 Å, which is averaged out in the structure that is given.", "Without a U, the gap in r²SCAN of a compound with moments on an open d shell can be several times too narrow.", "By the formula's charges, its Os has four 5d electrons, and in an octahedron spin–orbit coupling usually leaves such an ion with no moment (J = 0). So the real crystal may well have no moments on Os, and no order of them. In our tests K₂OsBr₆ and Ba₂YIrO₆ kept their moments even with the coupling, though both are really non-magnetic (Warzanowski et al., doi:10.1103/PhysRevB.108.125120, 2023; and Hammerath et al., arXiv:1707.06027, 2017)."]}, "run_times": {"this_property": ["r²SCAN relaxation in a fixed cell, 11 runs (36 atoms, 72 k-points, spin-polarised): from 2.0 min (7 steps) to 7.0 min (6 steps) on 16 vCPUs, summing to 39 min.", "r²SCAN single point with band energies, 3 runs (36 atoms, 72 k-points, spin-polarised): from 1.9 min to 2.9 min (both of those: bands at 63 k-points) on 16 vCPUs (Intel Xeon), summing to 7.0 min.", "Together these used 12 vCPU-hours."]}}